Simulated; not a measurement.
{"film": "amorphous In–Sn oxide (In:Sn = 5:1)", "defect": "a proton", "series": "Protons in whole cells of amorphous oxides, from film to film", "method": "Plane-wave PAW DFT in our DFT code, at the one k-point (¼, ¼, ¼) and at the film's own fixed lattice. r²SCAN found the structures, with the middle of a smooth cutoff at 330 eV in the searches and then at 540 eV. HSE06, DD-PBE0 and HISS are single points at those structures, at 510 eV. DD-PBE0 has 1/ε∞ = 0.242 of exact exchange, by the film's calculated ε∞, and HISS is a double range-separated hybrid. An even number of electrons was relaxed without spin, and then tested for a lower magnetic state in r²SCAN, but not in the hybrids. \"HSE06, relaxed\" has each structure converged again in HSE06. The search alone was at the k-point (½, ½, ½). A site is named by the metals about its O in the perfect film. The proton was relaxed from three starts on every O, and from more on the lower ones, with no anneal of the film. The hydride was relaxed in holes throughout the cell, and again about the lowest. A minimum or a hop wasn't kept if its atoms that move over 0.5 Å are 20 or more, and form a chain across the cell, and so join their own images. A glass can relax for good when it's disturbed. So at low or limiting minima the defect was undone and the film relaxed, and any gain of over 0.05 eV was added back there, and at each minimum that is nearer to that film than to the first. That test can miss a gain, so a low site may still owe some of its depth to one. It can also find a gain that a form hadn't taken, which puts that form too high. H⁻ was also searched at a few single sites of the same cell, at (¼, ¼, ¼) and with its hops. The lowest of those forms count too where, after tests for a chain and for a gain, they lie clearly under the others in r²SCAN or in a hybrid's single point. At −1, H was also searched throughout the cell as a hydroxyl beside two electrons that metals trap, mostly by drawing two metals together as the O between them made way, or by making room for a lone pair on any Sn, Sb or Ge. That search was at (¼, ¼, ¼), and passed over any form whose undoing left the glass itself lower. Each such form has its own correction for images. It had no hops, so how fast it arises is unknown. The table's energies are r²SCAN single points at 540 eV on the search's structures. An O's lowest minimum may also be one that the search for hops came upon, and the low sites were searched hardest. The cell's lowest were relaxed again at 540 eV. A formation energy has the Fermi level at the same method's conduction edge, with the atoms at rest, counts O from ½O₂ and H from ½H₂, and has Kumagai and Oba's correction for a charge's images, as the mean over the cell's converged structures at that charge. The level is the Fermi level at which the lowest forms that were found at the two charges tie, wherever they lie in the cell. It's counted from that edge, so one in the gap is negative. Lengths, charges and harmonic wavenumbers are r²SCAN's. A metal counts as bonded to O and to H within 2.65 and 2.45 Å for In and 2.6 and 2.35 Å for Sn. A bond to O is broken or made if it passes that by 0.15 Å on both sides.", "film's_making": "The film is modelled by 6 cubic and periodic cells of 155 atoms, with no surface and no hydrogen of their own. They're fully oxidised (In at +3, Sn at +4), so no cation dopes them, and they have no carriers. A learned potential cooled each from a melt, at 30 K/ps from 1,900 to 700 K, at no pressure. Its cations began mixed at random, and cells so small can't show whether they would separate. 3 more of this film's cells were dropped for beginning to crystallise. r²SCAN relaxed the cells to zero pressure, though a cube keeps a shear stress, mostly of 1 to 2 GPa, and aged them: it put a vacancy (neutral, and +2) or a proton at each O, or a hydride beside each metal atom, relaxed, undid that and relaxed again, and kept forms that were over 0.04 eV lower with no O–O or metal–metal bond. A wider search can still find lower ones. A sputtered or ALD film isn't made so, and its structure may differ.", "known_errors": "The following tests are of the same methods in amorphous In–Ga–Zn oxides, and not in this film. In six cells of different compositions, r²SCAN's search for the proton went on with more starts at every O and about 70% more hops, which lowered the lowest site in one, by 0.06 eV. An anneal by a learned potential, of 32 ps at up to 900 K, then led to a deeper site in two, by 0.12 and 0.18 eV (9 and 15% of the long-range barrier), or in all six, by up to 0.5, if changes that span the cell count. None of those cells was of lowered density. Some of a site's depth in a hybrid may be a gain of the film's that r²SCAN lacks. The remaining tests were of defects at single sites in such films. Forms in five compositions were relaxed again in cells eight times as large, in r²SCAN at the lower cutoff and with no new search. Some bare vacancies then gave their electrons to the band, and fell by 0.4 to 1.5 eV (30% of r²SCAN's gap or more), so the small cell can hold forms that a film wouldn't. They were all three neutral ones whose filled level lay within 0.3 eV of the conduction edge, three of 13 from there to 0.7, and seven of nine at +1 within 0.6, but none of 13 deeper forms. With electrons kept at the defect, 39 levels moved by 0.05 eV (root mean square; 4% of that gap), and 81 formation energies by 0.06, but 20 others, in which more than five atoms move over 0.5 Å, by 0.18 (15%). At the same structures, 16 r²SCAN levels differed in VASP by 0.04 eV, and 40 formation energies by 0.07 (root mean squares; 3 and 5% of the gap). From each method's conduction edge, 29 levels lay on average 0.57 eV higher in r²SCAN than in the RPA with G₀W₀'s edge, and 0.40 higher in HSE06 (19 and 14% of G₀W₀'s gap). DD-PBE0's and HISS's differed from the RPA's by 2 and 5% of it (root mean squares), though their gaps are 17% wider. Those tests were made before the hydroxyl was searched at −1. With about twice the starts its energy stayed within 0.05 eV at 17 of 24 sites, fell at six, by up to 0.3 eV (about 25% of r²SCAN's gap), and rose at one, by 0.4. A site then also starts from the whole cell's other minima, which lowered about one in eight, by a median of 0.3 eV and up to 1.2. Others may be missed by as much. In cells eight times as large, 20 forms with two electrons trapped beside one H were relaxed again too. Five of the nine whose filled level lay over r²SCAN's conduction edge or within 0.3 eV of it gave them to the band, but none of 11 deeper ones. With their electrons kept, their levels moved by 0.05 eV (root mean square; 3% of r²SCAN's gap). With the hydroxyl, 13 r²SCAN levels differed in VASP by 0.02 eV (2% of the gap), and 11 lay on average 0.57 eV over the RPA's, HSE06's 0.36 over, DD-PBE0's 0.04 under and HISS's 0.06 over (19, 12, 1 and 2% of G₀W₀'s gap). The correction for images puts its whole charge at the H, which by a model of two point charges lowers its level by about 0.02 eV.", "lab_check": "Nothing that this method gives for defects in this film has been checked against measurements. Against six measured amorphous oxides with Sn or Mg, HSE06's gaps were on average 31% too narrow, and HISS's and DD-PBE0's 12 and 15% off (root mean squares). What follows is of the same method in oxides of In, Ga and Zn alone. We found no measured thermodynamic level or formation energy of this defect in an amorphous film, so those and their trends with composition are unchecked. r²SCAN and HSE06 make H a shallow donor in crystalline ZnO, In₂O₃ and β-Ga₂O₃, as H or muonium is observed to be, while DD-PBE0 and HISS put its (+1/−1) level 0.3 eV under β-Ga₂O₃'s conduction edge. In dense amorphous InGaZnO₄ each method makes the lowest H⁺ stabler than the lowest H⁻ up to the conduction edge, in all eight cells, and in HSE06 no neutral atom was stable at any of 58 sites, as measured carriers and muons imply. A hydroxyl beside two trapped electrons, which was searched after that check, is stabler than the cell's lowest H⁺ at the edge in one of them in DD-PBE0 and HISS, and in none in r²SCAN or HSE06. With no bar set, H⁻'s filled level there (at the 50 or so sites where it stood out from the valence band) was on average 27% shallower in HSE06 than a measured state that grows with H but may be OH's, and 3 to 6% deeper in HISS and DD-PBE0. Five of hydrogen's harmonic wavenumbers in crystalline ZnO and In₂O₃ were 5.3% from measured ones in r²SCAN (root mean square, with the stretches' anharmonicity taken out), which just misses our bar of 5%. HSE06's gap of amorphous InGaZnO₄ is 21% under measured ones, and DD-PBE0's and HISS's are 8 to 9% over.", "cell": {"name": "cell 3", "atoms": "In50 Sn10 O95", "side_Å": 12.69, "film's_density_g/cm³": 6.92, "defects_per_cm³": "5e+20"}, "table_in_r²SCAN": {"columns": "the O and its metals; and at its lowest minimum, H's distances to that O and to the next in Å, the furthest move of an atom of the film in Å, and the energy. Energies are in eV, over the table's lowest.", "rows": ["60 In3 1.005 1.69 0.5 0.79", "61 In4 1.009 1.53 0.5 0.42", "62 In3Sn 0.990 1.74 0.8 0.77", "64 In4 0.985 1.89 0.5 1.50", "65 In3Sn 1.001 1.75 0.8 1.42", "66 In4 1.011 1.54 0.8 1.01", "67 In4 1.024 1.47 0.6 1.12", "68 In2Sn 0.977 2.09 0.8 0.97", "69 In3Sn 0.977 1.78 0.7 1.78", "70 In2Sn 1.006 1.60 1.0 0.61", "71 In3 0.995 1.62 0.7 0.87", "72 In3 0.992 1.73 0.3 0.73", "73 In2Sn 0.989 1.64 0.2 0.52", "74 In3 0.991 1.77 0.9 0.10", "75 In2Sn 0.977 2.26 0.7 0.81", "76 InSn2 0.981 1.77 0.2 2.09", "77 In2Sn 0.999 1.75 0.3 0.84", "78 In3Sn 1.015 1.65 1.4 0.85", "79 In3 0.978 1.82 0.3 0.98", "80 In3 0.974 1.88 0.4 0.87", "81 In3 0.971 2.18 0.7 0.48", "82 In3Sn 0.978 2.06 0.6 1.02", "83 In3 1.012 1.68 0.2 0.49", "84 In3Sn 0.998 1.60 0.5 1.00", "85 In3Sn 1.003 1.69 0.6 1.54", "86 In3 1.006 1.60 0.5 0.99", "87 In3Sn 0.976 2.03 0.5 1.07", "88 In3Sn 1.034 1.59 0.5 1.21", "89 In4 0.995 1.70 0.3 1.74", "90 In4 0.990 1.72 0.7 0.85", "91 Sn3 0.979 2.06 0.3 1.64", "92 In3Sn 0.977 2.13 0.8 1.68", "93 In3Sn 0.979 2.07 0.6 1.13", "94 In3 0.984 1.89 0.5 0.73", "95 InSn2 0.996 1.66 0.9 1.88", "96 In2Sn 0.986 1.73 0.7 0.78", "97 In2Sn 1.000 1.64 0.3 0.43", "98 In4 1.046 1.46 0.4 0.95", "99 In3 0.975 2.11 0.3 0.53", "100 In4 0.994 1.71 0.5 1.61", "101 In2Sn 1.019 1.49 0.9 1.11", "102 In2Sn 0.973 2.15 0.4 0.71", "103 In3 0.999 1.73 0.2 0.36", "104 In4 1.052 1.49 0.6 0.90", "105 In4 0.977 1.92 1.2 0.73", "106 In3 1.021 1.63 0.5 0.80", "107 In3 0.983 1.89 1.1 0.89", "108 In3 0.999 1.67 1.3 0.69", "109 In3 0.973 2.23 0.2 0.00", "110 In3Sn 1.031 1.56 0.5 1.42", "111 InSn2 0.986 1.89 0.6 1.88", "112 In4 0.976 1.87 0.5 0.24", "113 In4 1.016 1.56 0.4 0.82", "114 In4 0.970 2.43 1.4 1.15", "115 In4 1.007 1.58 0.5 1.28", "116 In3Sn 1.000 1.68 0.4 1.31", "117 In3 1.011 1.66 0.5 0.80", "118 In3Sn 0.981 1.79 0.5 0.81", "119 In3 0.987 1.92 0.6 0.93", "120 In4 0.975 2.20 0.4 1.04", "121 In3Sn 0.983 1.91 1.9 0.60", "122 In4 0.968 2.01 0.6 0.92", "123 In4 0.998 1.68 0.5 0.84", "124 In4 0.975 2.11 1.2 1.11", "125 In3 1.078 1.39 0.3 0.54", "126 In2Sn 0.998 1.73 0.4 1.28", "127 In2Sn2 0.994 1.84 0.9 1.59", "128 In2Sn 0.971 2.13 0.4 0.57", "129 In3Sn 1.026 1.58 0.3 1.39", "130 In3Sn 0.999 1.72 0.5 1.77", "131 In3 0.992 1.63 0.2 0.44", "132 In4 0.985 1.84 0.8 0.89", "133 In2Sn 0.975 2.02 0.3 0.84", "134 In3Sn 1.022 1.59 0.5 0.99", "135 In4 0.984 2.00 1.1 0.18", "136 In4 0.998 1.63 0.5 0.92", "137 InSn2 0.974 2.25 0.6 1.52", "138 In4 1.045 1.48 0.5 1.71", "139 In3Sn 0.979 2.30 0.6 0.96", "140 In3 0.973 2.35 0.1 0.79", "141 In2Sn 1.002 1.55 0.5 0.91", "142 In3Sn 1.045 1.47 0.7 1.40", "143 In2Sn 1.008 1.67 0.5 1.29", "144 In4 1.004 1.61 0.4 1.17", "145 InSn2 1.019 1.71 0.4 0.79", "146 In2Sn 0.988 1.82 0.2 0.84", "147 In3Sn 1.012 1.58 0.4 1.38", "148 In4 0.981 1.81 0.4 1.21", "149 In4 0.974 1.84 0.5 1.30", "150 In2Sn 0.993 1.60 0.9 0.60", "151 InSn3 0.992 1.67 0.9 0.89", "152 In3Sn 0.977 1.81 0.7 0.80", "153 In4 1.038 1.45 0.4 1.03", "154 In3 1.013 1.58 0.2 0.54"], "mean_eV": 0.99, "standard_deviation_eV": 0.42, "mean_by_metals_eV": {"In3": "0.65 at 22 sites", "In2Sn": "0.82 at 16 sites", "In4": "1.02 at 26 sites", "In3Sn": "1.20 at 22 sites", "InSn2": "1.63 at 5 sites"}}, "O_on_which_no_minimum_was_kept": {"In3Sn": 1}, "cell's_gap_eV": {"r²SCAN": 0.88, "HSE06": 1.86, "DD-PBE0": 2.47, "HISS": 2.81, "HSE06, relaxed": 1.95}, "lowest_at_charge_+1": [{"site": "O 109 (In3)", "its_metals_in_the_perfect_film_(and_how_many_O_each_has)": "In at 2.07 Å (6 O), In at 2.11 Å (6 O), In at 2.14 Å (6 O)", "hydrogen_is": "a hydroxyl", "hydrogen": [{"nearest_O_Å": 0.973, "next_O_Å": 2.23, "between_those_O_Å": 2.84, "nearest_O's_metals": "In at 2.16 Å (6 O), In at 2.27 Å (6 O), In at 2.39 Å (6 O)", "Bader_charge_e": 0.58}], "H's_wavenumbers_cm⁻¹": [3639, 977, 667], "film's_change": {"furthest_move": "O by 0.23 Å"}, "atoms_within_3.5_Å_xyz": "H 0.00 0.00 0.00; O 0.05 -0.96 -0.14; O 0.72 0.86 1.93; O 1.63 1.17 -1.15; In 0.97 -1.38 1.89; In 2.17 -0.80 -1.22; In -1.95 -1.64 -0.61; In 1.91 2.04 0.71; O 2.67 -0.99 0.83; O -3.12 -0.57 0.82; O -1.87 -0.75 -2.59; O -2.60 1.85 -0.87; O -0.65 -1.31 3.11", "formation_energy_eV": {"r²SCAN": -1.85, "HSE06": -1.75, "DD-PBE0": -1.47, "HISS": -1.42, "HSE06, relaxed": -1.69}}, {"site": "O 74 (In3)", "its_metals_in_the_perfect_film_(and_how_many_O_each_has)": "In at 2.05 Å (5 O), In at 2.06 Å (5 O), In at 2.23 Å (6 O)", "hydrogen_is": "a hydroxyl", "hydrogen": [{"nearest_O_Å": 0.991, "next_O_Å": 1.77, "between_those_O_Å": 2.72, "nearest_O's_metals": "In at 2.10 Å (6 O), In at 2.10 Å (5 O)", "Bader_charge_e": 0.62}], "H's_wavenumbers_cm⁻¹": [3192, 1116, 867], "film's_change": {"furthest_move": "O by 0.86 Å", "move_over_0.5_Å": "2 O", "bonds_broken": "1 In–O"}, "atoms_within_3.5_Å_xyz": "H 0.00 0.00 0.00; O 0.29 0.73 0.60; O 0.13 -1.48 -0.97; In 0.96 -2.15 0.88; In 2.03 1.50 -0.27; O -0.56 -1.58 2.13; In -0.83 1.24 2.30; O 2.54 -1.06 0.08; O 1.90 0.77 -2.18; In -1.81 -2.08 -1.49; In 2.02 -1.27 -2.05; O -3.09 -1.07 -0.07; O -1.79 2.64 1.00; O -2.60 1.40 -1.75; In -1.39 2.98 -1.16", "formation_energy_eV": {"r²SCAN": -1.75, "HSE06": -1.67, "DD-PBE0": -1.39, "HISS": -1.32, "HSE06, relaxed": -1.62}}], "lowest_H⁻_at_charge_−1,_from_166_starts": [{"hydrogen_is": "H on metal", "hydrogen": [{"nearest_O_Å": 2.689, "its_metals": "In at 1.87 Å (5 O), In at 1.89 Å (5 O)", "Bader_charge_e": -0.44}], "H's_wavenumbers_cm⁻¹": [1606, 781, 489], "film's_change": {"furthest_move": "O by 2.49 Å", "move_over_0.5_Å": "5 O", "bonds_broken": "6 In–O", "bonds_made": "7 In–O"}, "atoms_within_3.5_Å_xyz": "H 0.00 0.00 0.00; In -1.29 0.29 1.32; In 1.45 0.51 -1.11; O 1.92 -1.72 -0.76; O -1.06 -2.32 1.14; O -2.31 1.61 -0.02; O 1.69 2.31 -0.03; O -0.32 2.12 1.93; O -0.39 -2.31 -1.94; In 0.40 -3.04 -0.15; O 0.15 2.31 -2.33; O -0.71 -0.62 3.21; O 1.34 -0.05 -3.08; O 2.09 0.51 2.75", "formation_energy_eV": {"r²SCAN": 1.07, "HSE06": 1.05, "DD-PBE0": 0.76, "HISS": 0.7, "HSE06, relaxed": 1.01}}, {"hydrogen_is": "H on metal", "hydrogen": [{"nearest_O_Å": 2.385, "its_metals": "Sn at 1.89 Å (5 O), Sn at 1.90 Å (5 O)", "Bader_charge_e": -0.46}], "H's_wavenumbers_cm⁻¹": [1493, 1263, 620], "film's_change": {"furthest_move": "O by 0.37 Å"}, "atoms_within_3.5_Å_xyz": "H 0.00 0.00 0.00; Sn -0.11 1.41 -1.25; Sn 1.78 -0.29 0.61; O 0.67 -1.54 1.69; O 1.91 1.18 -0.96; O -2.10 1.10 -1.20; O -1.86 0.58 1.84; O -0.34 -0.19 -2.70; O -0.28 2.75 0.33; O 0.54 -2.67 -0.88; In -1.63 -1.48 1.90; O -2.32 -1.97 -0.17; O 2.11 1.46 1.68; Sn -1.12 -2.30 -1.89; In -2.44 2.19 0.65; O 2.95 -1.33 -0.90", "formation_energy_eV": {"r²SCAN": 1.19, "HSE06": 1.16, "DD-PBE0": 0.88, "HISS": 0.79, "HSE06, relaxed": 1.13}}, {"hydrogen_is": "H on metal", "hydrogen": [{"nearest_O_Å": 2.559, "its_metals": "In at 1.87 Å (5 O), In at 1.94 Å (5 O)", "Bader_charge_e": -0.48}], "H's_wavenumbers_cm⁻¹": [1574, 804, 713], "film's_change": {"furthest_move": "O by 0.33 Å"}, "atoms_within_3.5_Å_xyz": "H 0.00 0.00 0.00; In 0.77 1.48 0.84; In -0.73 -1.77 0.32; O -1.25 1.43 1.71; O 1.56 -1.98 0.64; O -0.42 -1.95 -1.74; O -1.73 0.74 -2.05; O 0.65 2.56 -1.11; O 2.73 1.00 0.36; O -2.68 -1.01 0.71; In -2.79 1.00 0.20; In -0.04 -0.33 -2.97; O 1.19 0.29 2.81; O 2.02 0.07 -2.36; In 2.97 -0.88 -0.58; O -0.69 -1.79 2.52", "formation_energy_eV": {"r²SCAN": 1.22, "HSE06": 1.06, "DD-PBE0": 0.79, "HISS": 0.57, "HSE06, relaxed": 1.04}, "notes": ["It came from the search at a single site, whose runs are in that one's record."]}], "level_(+1/−1)_with_H⁻_alone_at_−1,_from_the_conduction_edge_eV": {"r²SCAN": 1.46, "HSE06": 1.4, "DD-PBE0": 1.12, "HISS": 0.99, "HSE06, relaxed": 1.35}, "methods_agree_on_its_sign": true, "lowest_hydroxyls_beside_two_trapped_electrons_at_charge_−1,_from_359_starts": [{"hydrogen_is": "a hydroxyl", "hydrogen": [{"nearest_O_Å": 0.999, "next_O_Å": 1.69, "between_those_O_Å": 2.68, "nearest_O's_metals": "Sn at 2.10 Å (4 O), In at 2.22 Å (6 O), In at 2.49 Å (6 O)", "Bader_charge_e": 0.63}], "trapped_electrons": {"of_the_highest_filled_level": "Sn with 4 O has 24% (and gains 0.81 e), Sn with 5 O has 7% (and gains 0.21 e)", "closest_of_those_metals": "Sn–Sn at 2.97 Å, against 3.45 in the perfect film"}, "H's_wavenumbers_cm⁻¹": [3044, 1134, 966], "film's_change": {"furthest_move": "O by 0.94 Å", "move_over_0.5_Å": "5 O and 1 In", "bonds_broken": "2 In–O and 1 Sn–O", "bonds_made": "4 In–O"}, "atoms_within_3.5_Å_xyz": "H 0.00 0.00 0.00; O -0.37 0.04 -0.93; O 0.81 -0.11 1.48; O -2.11 0.33 1.21; Sn 0.50 1.51 -2.15; In -0.35 -2.02 -1.76; In -0.59 1.23 2.35; O 2.35 1.04 -1.06; O 0.00 -2.77 0.34; In -2.84 0.35 -0.80; In 2.67 0.79 1.14; Sn 0.66 -2.19 2.15; O -2.39 -1.91 -1.01; O -0.85 2.99 1.31", "formation_energy_eV": {"r²SCAN": 0.13, "HSE06": 0.07, "DD-PBE0": -0.22, "HISS": -0.17, "HSE06, relaxed": 0.05}}, {"hydrogen_is": "a hydroxyl", "hydrogen": [{"nearest_O_Å": 0.984, "next_O_Å": 1.83, "between_those_O_Å": 2.61, "nearest_O's_metals": "In at 2.27 Å (6 O), In at 2.32 Å (6 O), In at 2.45 Å (6 O)", "Bader_charge_e": 0.59}], "trapped_electrons": {"of_the_highest_filled_level": "Sn with 4 O has 15% (and gains 0.62 e), Sn with 4 O has 11% (and gains 0.47 e)", "closest_of_those_metals": "Sn–Sn at 2.80 Å, against 3.45 in the perfect film"}, "H's_wavenumbers_cm⁻¹": [3378, 983, 931], "film's_change": {"furthest_move": "Sn by 1.84 Å", "move_over_0.5_Å": "1 Sn, 8 O and 1 In", "bonds_broken": "3 In–O and 4 Sn–O", "bonds_made": "4 In–O and 2 Sn–O"}, "atoms_within_3.5_Å_xyz": "H 0.00 0.00 0.00; O -0.22 -0.09 -0.95; O 1.50 0.51 0.91; In 2.07 0.25 -1.13; O -0.66 2.40 0.73; In -0.75 2.06 -1.45; O 0.44 -2.43 1.41; O 2.27 -1.75 -0.37; In -2.02 1.21 1.87; In -2.34 -1.24 -1.43; In 2.00 -1.16 2.00; Sn 0.61 -2.95 -0.60; O -2.95 -0.57 0.63; O 1.52 2.43 -1.13; O -1.34 -0.51 2.81; In 1.74 2.53 1.05; O -1.57 -2.86 -0.30; In -1.86 -2.26 1.74; O -2.39 0.65 -2.35", "formation_energy_eV": {"r²SCAN": 0.34, "HSE06": -0.05, "DD-PBE0": -0.3, "HISS": -0.65, "HSE06, relaxed": -0.06}, "notes": ["The film doesn't go back once this form is undone, but in r²SCAN stays 0.14 eV over where it began, which could hide a gain of its own."]}, {"hydrogen_is": "a hydroxyl", "hydrogen": [{"nearest_O_Å": 0.999, "next_O_Å": 1.65, "between_those_O_Å": 2.63, "nearest_O's_metals": "In at 2.21 Å (5 O), In at 2.22 Å (6 O), In at 2.53 Å (6 O)", "Bader_charge_e": 0.6}], "trapped_electrons": {"of_the_highest_filled_level": "Sn with 4 O has 22% (and gains 0.79 e), Sn with 5 O has 6% (and gains 0.21 e)", "closest_of_those_metals": "Sn–Sn at 2.89 Å, against 3.45 in the perfect film"}, "H's_wavenumbers_cm⁻¹": [3018, 1146, 1122], "film's_change": {"furthest_move": "O by 1.07 Å", "move_over_0.5_Å": "4 O and 1 Sn", "bonds_broken": "3 In–O and 1 Sn–O", "bonds_made": "3 In–O"}, "atoms_within_3.5_Å_xyz": "H 0.00 0.00 0.00; O -0.04 0.11 0.99; O 0.15 -0.60 -1.53; O -0.20 2.25 -1.03; In 2.15 0.14 1.33; In -0.30 2.31 1.07; In -1.45 0.85 -2.02; Sn 0.23 -2.52 -0.74; O -2.61 0.37 -0.24; In -2.13 -1.30 0.99; O 2.83 0.81 -0.50; In 2.02 0.10 -2.28; O -1.83 -2.50 -0.83; O 2.38 -2.21 -0.61; O 1.83 2.55 1.34", "formation_energy_eV": {"r²SCAN": 0.49, "HSE06": 0.44, "DD-PBE0": 0.15, "HISS": 0.27, "HSE06, relaxed": 0.38}, "notes": ["Here, in r²SCAN, the highest filled level lies over the conduction edge or within 0.3 eV of it, so in a larger cell the band may take its electrons."]}], "that_level_with_the_lower_of_H⁻_and_a_hydroxyl_beside_two_trapped_electrons_eV": {"r²SCAN": 0.99, "HSE06": 0.85, "DD-PBE0": 0.58, "HISS": 0.38, "HSE06, relaxed": 0.81}, "methods_agree_on_that_one's_sign": true, "notes": ["The defect was undone at 24 minima of charge +1, and the film gained under 0.05 eV at each."], "run_times": ["rough r²SCAN relaxations of a search, in our DFT code, 172 runs (155 to 156 atoms): 115 to 3,377 s each on 4 vCPUs (AMD EPYC, AMD EPYC 9755, Intel Xeon).", "r²SCAN single points at the search's sites, with the search for lower states, in our DFT code, 4 runs (156 atoms): 74 to 92 s each on one H100.", "r²SCAN relaxation and single point, in our DFT code, 12 runs (155 to 156 atoms): 151 to 814 s each on 8 vCPUs (AMD EPYC, AMD EPYC 9755, Intel Xeon).", "single points in HSE06, DD-PBE0, HISS, with the search for lower states, in our DFT code, 25 runs (155 to 156 atoms): 35 to 78 s each on one H100.", "HSE06 relaxation and single point, in our DFT code, 11 runs (155 to 156 atoms): 20 to 41 s each on one H100.", "single points in r²SCAN, HSE06, DD-PBE0, HISS, with the search for lower states, in our DFT code (155 atoms): 120 s on one H100.", "single points in HSE06, with the search for lower states, in our DFT code (155 atoms): 1,050 s on 32 vCPUs (AMD EPYC 9755).", "the whole cell's rough r²SCAN force constants, by finite differences, in our DFT code, 19 runs (156 atoms): 104 to 204 s each on one H100.", "r²SCAN saddle search and single point, in our DFT code, 14 runs (156 atoms): 198 to 330 s each on 8 vCPUs (AMD EPYC, AMD EPYC 9755).", "HSE06 saddle search and single point, in our DFT code, 14 runs (156 atoms): 28 to 58 s each on one H100.", "the molecule H₂ in each method, in our DFT code (2 atoms): 97 s on 8 vCPUs (AMD EPYC).", "r²SCAN force constants by finite differences, in our DFT code, 10 runs (156 atoms): 203 to 1,100 s each on 8 vCPUs (AMD EPYC, AMD EPYC 9755, Intel Xeon)."]}